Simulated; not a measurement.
{"material": "Nb₂Se₃ on Si(111)", "family": "metallic compounds on silicon and germanium", "design": {"semiconductor": "Si", "face": "(111)", "contact": "Nb2Se3"}, "name": "Nb₂Se₃ on Si(111)", "semiconductor": "Si", "semiconductor_face": "(111)", "contact": "Nb2Se3", "contact_structure": "relaxed from COD 2107255", "contact_space_group": "P2_1/m", "spin": "none, so any magnetic order is left out", "terminating_element": null, "segregated_element": null, "method": "Periodic cells of alternating semiconductor and contact, each with two interfaces and its own orientation of the contact, which takes the strain. The learned potential PET-MAD chose each cell's endings and arrangement. Our DFT code then relaxed all but the semiconductor's middle in r²SCAN (PAW, 480 eV). A barrier joins r²SCAN's Fermi level to the bulk's HSE06 band edges through the electrostatic potential in that middle, with spin–orbit coupling in the valence edge. It and the interface energy are means of the cell's two interfaces. The interface energy is against the bulk semiconductor and the strained contact, whose strain energy is the learned potential's, at the chemical potentials given, which are in the middle of any range that is left free, and against the pure element for any added atoms. That with no reservoir has each cell at the potentials that favour it least, of those that the two crystals allow. A relaxation has settled once its forces are under 0.12 eV/Å and the next step promises under 0.03 eV, or once they are under 0.35 eV/Å and two steps have gained under 0.03 eV.", "check_against_measurements": {"summary": "This method failed its comparison with measurements on such contacts. Against published barriers of 12 compound contacts on Si and Ge, half of them sputtered nitrides and most with one reading, it was 0.30 eV off (root mean square). The difference between two contacts was 0.36 eV off, which is worse than the 0.26 eV of predicting none, and had the right sign in only 7 of 18 pairs that differ by 0.2 eV or more. Three of the nitrides, including the worst miss, had an amorphous layer at the interface, which the calculation lacks, but it fails without them too. SiGe and interface energies are unchecked. So these values are this method's, and aren't known to be a real contact's.", "properties": {}}, "notes": ["with one cell, the barrier is that of the arrangement found, and another search could give a different one", "every interface is clean and at 0 K; the search lets the outer 3 to 4 Å of each crystal mix, which for a reactive metal can take up most or all of the contact, as that may be only 11 Å thick", "the search is short and can miss the lowest arrangement, and the barriers have no image lowering or band bending", "the k-mesh is shifted to leave out the zone's centre, so states at a band's very edge aren't sampled; a negative barrier means that the Fermi level lies in the band, and its size is rough", "VASP supplied the band edges' small steps from the k-mesh to the true extrema, and the spin–orbit shift"], "electron_barrier_eV": 0.69, "hole_barrier_eV": 0.43, "hse06_band_gap_eV": 1.12, "interface_energy_J_per_m2": 0.79, "interface_energy_with_no_reservoir_J_per_m2": 1.62, "values_are": "means over the cells", "cells_without_a_result": 0, "barrier_standard_error_eV": 0.18, "barrier_standard_error_is": "from the difference between a cell's two interfaces", "chemical_potentials_against_the_elements_eV": {"Si": 0.0, "Nb": -1.25, "Se": -0.83}, "cells": [{"contact_face": "(10-1)", "contact_strains_percent": [-3.8, -4.0], "area_angstrom2": 64.1, "formula": "Nb18Se35Si84", "electron_barrier_eV": 0.69, "hole_barrier_eV": 0.43, "interface_energy_J_per_m2": 0.79, "rough_electron_barriers_at_the_semiconductors_upper_and_lower_faces_from_the_field_in_its_middle_eV": [0.51, 0.87], "k_mesh": [4, 4, 1], "largest_force_eV_per_angstrom": 0.128, "relaxation_settled": true, "thickest_mixed_layer_angstrom": 0.3, "contact_atoms": 53, "contact_atoms_over_3.6_angstrom_from_the_semiconductors": 42, "structure_from_the_learned_potential": {"lattice_angstrom": [[0.0, 6.662, 0.0], [-9.616, -3.331, 0.0], [-3.597, 1.963, 45.65]], "species": ["Se", "Se", "Se", "Se", "Nb", "Nb", "Se", "Se", "Se", "Se", "Si", "Si", "Si", "Si", "Si", "Si", "Si", "Si", "Si", "Si", "Si", "Si", "Si", "Si", "Si", "Si", "Si", "Si", "Si", "Si", "Si", "Si", "Si", "Si", "Si", "Si", "Si", "Si", "Si", "Si", "Si", "Si", "Si", "Si", "Si", "Si", "Si", "Si", "Si", "Si", "Si", "Si", "Si", "Si", "Si", "Si", "Si", "Si", "Si", "Si", "Si", "Si", "Si", "Si", "Si", "Si", "Si", "Si", "Si", "Si", "Si", "Si", "Si", "Si", "Si", "Si", "Si", "Si", "Si", "Si", "Si", "Si", "Si", "Si", "Si", "Si", "Si", "Si", "Si", "Si", "Se", "Si", "Si", "Si", "Si", "Se", "Se", "Se", "Se", "Se", "Se", "Se", "Se", "Se", "Se", "Nb", "Nb", "Nb", "Nb", "Nb", "Nb", "Nb", "Nb", "Se", "Se", "Se", "Se", "Se", "Se", "Se", "Se", "Se", "Se", "Se", "Se", "Nb", "Nb", "Nb", "Nb", "Nb", "Nb", "Nb", "Nb", "Se", "Se", "Se", "Se"], "cartesian_positions_angstrom": [[-1.171, 0.414, -18.018], [-1.176, 3.711, -18.019], [-3.204, 5.393, -15.918], [-3.619, 2.045, -15.902], [-3.185, 3.589, -14.017], [-3.16, 0.514, -14.01], [-7.375, 2.354, -13.712], [-1.034, 2.067, -13.643], [-5.121, -1.237, -13.507], [-1.355, 5.378, -13.454], [-3.911, 2.254, -11.665], [-7.659, 2.23, -11.551], [-0.169, 2.176, -11.396], [-5.736, -1.158, -11.274], [-1.879, 5.513, -11.211], [-7.759, -0.007, -10.761], [-3.839, 0.079, -10.632], [-5.773, 3.257, -10.593], [-9.555, 3.312, -10.571], [-2.053, 3.264, -10.538], [-7.708, -0.015, -8.34], [-3.823, 0.041, -8.255], [-5.75, 3.316, -8.243], [-9.586, 3.339, -8.223], [-1.94, 3.332, -8.2], [-5.784, 1.098, -7.477], [-9.604, 1.105, -7.47], [-7.666, -2.212, -7.463], [-3.851, 4.466, -7.457], [-1.903, 1.113, -7.441], [-7.693, -2.221, -5.104], [-3.846, 4.442, -5.104], [-5.77, 1.11, -5.104], [0.0, 4.442, -5.104], [-1.923, 1.11, -5.104], [-5.77, -1.11, -4.318], [-1.923, 5.552, -4.318], [-3.846, 2.221, -4.318], [-7.693, 2.221, -4.318], [0.0, 2.221, -4.318], [-5.77, -1.11, -1.963], [-1.923, 5.552, -1.963], [-3.846, 2.221, -1.963], [-7.693, 2.221, -1.963], [0.0, 2.221, -1.963], [-3.846, 0.0, -1.178], [0.0, 6.662, -1.178], [-1.923, 3.331, -1.178], [-5.77, 3.331, -1.178], [-7.693, 0.0, -1.178], [-3.846, 0.0, 1.178], [0.0, 6.662, 1.178], [-1.923, 3.331, 1.178], [-5.77, 3.331, 1.178], [-7.693, 0.0, 1.178], [-1.923, 1.11, 1.963], [-7.693, -2.221, 1.963], [0.0, 4.442, 1.963], [-3.846, 4.442, 1.963], [-5.77, 1.11, 1.963], [-1.923, 1.11, 4.318], [-7.693, -2.221, 4.318], [0.0, 4.442, 4.318], [-3.846, 4.442, 4.318], [-5.77, 1.11, 4.318], [0.0, 2.221, 5.104], [-5.77, -1.11, 5.104], [-7.693, 2.221, 5.104], [-1.923, 5.552, 5.104], [-3.846, 2.221, 5.104], [-3.829, 2.223, 7.448], [-5.773, -1.107, 7.45], [-7.709, 2.222, 7.451], [-1.92, 5.541, 7.472], [-0.031, 2.22, 7.484], [-5.762, 3.316, 8.178], [-7.711, -0.002, 8.219], [-3.84, 0.003, 8.219], [-9.623, 3.326, 8.289], [-1.944, 3.342, 8.332], [-5.77, 3.313, 10.503], [-7.708, -0.012, 10.564], [-3.877, 0.006, 10.564], [-9.629, 3.323, 10.676], [-2.007, 3.373, 10.743], [-7.642, -2.24, 11.297], [-5.798, 1.108, 11.337], [-1.962, 1.105, 11.414], [-9.609, 1.078, 11.444], [-3.993, 4.502, 11.461], [-7.098, -2.318, 13.523], [-5.607, 0.599, 13.636], [-4.873, 4.956, 13.676], [-2.012, 1.077, 13.764], [-9.511, 0.983, 13.807], [-3.981, 1.987, 14.585], [-1.624, 5.63, 14.729], [-0.406, 2.304, 14.838], [-7.469, 1.205, 14.936], [-2.821, 4.025, 17.892], [-2.815, 0.697, 17.903], [-5.904, -0.968, 17.823], [-5.893, 2.37, 17.853], [-8.759, -2.638, 18.315], [-8.756, 0.699, 18.327], [-0.993, 5.695, 18.778], [-0.99, 2.366, 18.768], [-4.096, -0.973, 19.604], [-4.088, 2.359, 19.618], [-6.45, 0.688, 19.725], [-6.452, 4.038, 19.728], [-9.514, 0.694, 20.862], [-9.511, -2.639, 20.856], [-1.794, 5.691, 21.173], [-1.792, 2.358, 21.167], [-4.616, 0.692, 21.455], [-4.614, 4.028, 21.454], [-7.59, 2.36, 21.616], [-7.59, -0.97, 21.616], [-0.038, 4.025, 23.918], [-0.035, 0.694, 23.907], [-3.067, -0.964, 24.056], [-3.065, 2.355, 24.055], [-5.864, 0.695, 24.451], [-5.865, 4.026, 24.437], [-7.738, 2.361, 24.71], [-7.737, -0.97, 24.71], [-1.229, 5.703, 25.771], [-1.227, 2.345, 25.772], [-3.579, 0.695, 25.919], [-3.569, 4.024, 25.897], [-6.697, 0.696, 26.897], [-6.703, 4.018, 26.874], [-8.593, 2.353, 27.139], [-8.587, -0.969, 27.14], [-1.761, 0.693, 27.686], [-1.755, 4.023, 27.664]]}, "structure_relaxed_in_r2scan": {"lattice_angstrom": [[0.0, 6.662, 0.0], [-9.616, -3.331, 0.0], [-3.561, 2.057, 45.759]], "species": ["Se", "Se", "Se", "Se", "Nb", "Nb", "Se", "Se", "Se", "Se", "Si", "Si", "Si", "Si", "Si", "Si", "Si", "Si", "Si", "Si", "Si", "Si", "Si", "Si", "Si", "Si", "Si", "Si", "Si", "Si", "Si", "Si", "Si", "Si", "Si", "Si", "Si", "Si", "Si", "Si", "Si", "Si", "Si", "Si", "Si", "Si", "Si", "Si", "Si", "Si", "Si", "Si", "Si", "Si", "Si", "Si", "Si", "Si", "Si", "Si", "Si", "Si", "Si", "Si", "Si", "Si", "Si", "Si", "Si", "Si", "Si", "Si", "Si", "Si", "Si", "Si", "Si", "Si", "Si", "Si", "Si", "Si", "Si", "Si", "Si", "Si", "Si", "Si", "Si", "Si", "Se", "Si", "Si", "Si", "Si", "Se", "Se", "Se", "Se", "Se", "Se", "Se", "Se", "Se", "Se", "Nb", "Nb", "Nb", "Nb", "Nb", "Nb", "Nb", "Nb", "Se", "Se", "Se", "Se", "Se", "Se", "Se", "Se", "Se", "Se", "Se", "Se", "Nb", "Nb", "Nb", "Nb", "Nb", "Nb", "Nb", "Nb", "Se", "Se", "Se", "Se"], "cartesian_positions_angstrom": [[-1.237, 0.308, -18.017], [-1.24, 3.612, -18.018], [-3.232, 5.292, -15.965], [-3.652, 1.941, -15.954], [-3.246, 3.477, -14.065], [-3.209, 0.379, -14.082], [-7.31, 2.404, -13.687], [-1.139, 1.973, -13.581], [-5.201, -1.288, -13.542], [-1.398, 5.276, -13.466], [-3.913, 2.294, -11.645], [-7.673, 2.237, -11.521], [-0.195, 2.175, -11.353], [-5.757, -1.159, -11.286], [-1.9, 5.504, -11.197], [-7.768, -0.01, -10.765], [-3.858, 0.078, -10.651], [-5.788, 3.264, -10.575], [-9.574, 3.304, -10.563], [-2.071, 3.266, -10.497], [-7.712, -0.018, -8.341], [-3.833, 0.043, -8.269], [-5.756, 3.326, -8.231], [-9.592, 3.342, -8.214], [-1.945, 3.336, -8.172], [-5.788, 1.099, -7.479], [-9.602, 1.104, -7.469], [-7.674, -2.211, -7.461], [-3.858, 4.472, -7.451], [-1.911, 1.108, -7.439], [-7.693, -2.221, -5.104], [-3.846, 4.442, -5.104], [-5.77, 1.11, -5.104], [0.0, 4.442, -5.104], [-1.923, 1.11, -5.104], [-5.77, -1.11, -4.318], [-1.923, 5.552, -4.318], [-3.846, 2.221, -4.318], [-7.693, 2.221, -4.318], [0.0, 2.221, -4.318], [-5.77, -1.11, -1.963], [-1.923, 5.552, -1.963], [-3.846, 2.221, -1.963], [-7.693, 2.221, -1.963], [0.0, 2.221, -1.963], [-3.846, 0.0, -1.178], [0.0, 6.662, -1.178], [-1.923, 3.331, -1.178], [-5.77, 3.331, -1.178], [-7.693, 0.0, -1.178], [-3.846, 0.0, 1.178], [0.0, 6.662, 1.178], [-1.923, 3.331, 1.178], [-5.77, 3.331, 1.178], [-7.693, 0.0, 1.178], [-1.923, 1.11, 1.963], [-7.693, -2.221, 1.963], [0.0, 4.442, 1.963], [-3.846, 4.442, 1.963], [-5.77, 1.11, 1.963], [-1.923, 1.11, 4.318], [-7.693, -2.221, 4.318], [0.0, 4.442, 4.318], [-3.846, 4.442, 4.318], [-5.77, 1.11, 4.318], [0.0, 2.221, 5.104], [-5.77, -1.11, 5.104], [-7.693, 2.221, 5.104], [-1.923, 5.552, 5.104], [-3.846, 2.221, 5.104], [-3.823, 2.224, 7.45], [-5.767, -1.107, 7.45], [-7.705, 2.222, 7.45], [-1.913, 5.539, 7.47], [-0.026, 2.22, 7.483], [-5.759, 3.312, 8.176], [-7.704, -0.006, 8.214], [-3.831, 0.002, 8.216], [-9.616, 3.324, 8.279], [-1.939, 3.339, 8.334], [-5.745, 3.308, 10.499], [-7.685, -0.014, 10.561], [-3.855, -0.003, 10.555], [-9.606, 3.315, 10.659], [-1.985, 3.362, 10.745], [-7.621, -2.247, 11.283], [-5.774, 1.102, 11.34], [-1.936, 1.091, 11.406], [-9.587, 1.072, 11.428], [-3.971, 4.494, 11.458], [-7.158, -2.309, 13.524], [-5.605, 0.598, 13.627], [-4.918, 4.959, 13.629], [-1.976, 1.058, 13.751], [-9.48, 0.979, 13.782], [-3.95, 1.929, 14.595], [-1.569, 5.621, 14.715], [-0.424, 2.332, 14.849], [-7.447, 1.21, 14.924], [-2.823, 4.003, 17.874], [-2.815, 0.675, 17.885], [-5.861, -0.982, 17.892], [-5.859, 2.353, 17.922], [-8.767, -2.655, 18.319], [-8.765, 0.678, 18.329], [-1.005, 5.67, 18.802], [-1.006, 2.341, 18.796], [-4.025, -0.984, 19.631], [-4.014, 2.349, 19.641], [-6.482, 0.663, 19.769], [-6.479, 4.017, 19.772], [-9.518, 0.683, 20.86], [-9.517, -2.652, 20.856], [-1.79, 5.672, 21.22], [-1.786, 2.339, 21.219], [-4.625, 0.673, 21.465], [-4.622, 4.009, 21.468], [-7.6, 2.348, 21.631], [-7.604, -0.983, 21.634], [-0.085, 4.009, 23.961], [-0.085, 0.678, 23.968], [-3.105, -0.975, 24.132], [-3.104, 2.347, 24.134], [-5.93, 0.684, 24.486], [-5.926, 4.016, 24.487], [-7.809, 2.348, 24.791], [-7.811, -0.986, 24.79], [-1.229, 5.648, 25.808], [-1.226, 2.39, 25.807], [-3.689, 0.678, 25.987], [-3.66, 4.012, 25.976], [-6.69, 0.689, 26.966], [-6.712, 4.013, 26.954], [-8.608, 2.337, 27.236], [-8.604, -0.972, 27.238], [-1.823, 0.678, 27.678], [-1.836, 4.009, 27.715]]}}], "notes_on_the_results": {"notes": ["the search could add or remove atoms at the chemical potentials given, as if from a reservoir, and the interface energy includes what that gained; had the two crystals been their only source, with pure elements left over, the same cells would give 1.62 J/m², or less if those elements reacted in turn"]}, "run_times": ["structure search with the learned potential PET-MAD, 4 runs (119 to 200 atoms): 547 to 783 s each on 16 vCPUs (AMD EPYC).", "r²SCAN relaxation in our DFT code (137 atoms): 697 s on 16 vCPUs (Intel Xeon).", "r²SCAN single point in our DFT code (137 atoms): 590 s on 16 vCPUs (AMD EPYC)."]}